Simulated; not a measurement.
{"step": "Zn(C2H5)2* + CoCl2* → Zn(C2H5)2Cl* + CoCl*", "face": "Co(0001)", "about": "Part of a network of reactions for the thermal atomic layer deposition of Co on itself. The slab was cut from the crystal at rev-vdW-DF2's lattice (a = 2.478, c = 4.003 Å), and is 6.0 Å thick, with its lowest 50% of atoms held. It's a magnet in rev-vdW-DF2, with up to 1.7 μB on an atom, and the learned potentials that proposed its structures take no spin. In rev-vdW-DF2's tests of this slab with Cl, CO and an adatom, a finer k-mesh than the energies' moved an energy of adsorption by up to 0.02 eV (1.2%), a wider cell (where the site was the same) by 0.01 eV (0.7%), and more held layers by 0.02 eV (0.9%), where the percentages are of those energies' mean size. r²SCAN+rVV10 makes the clean slab a stronger magnet than rev-vdW-DF2 does (1.80 μB an atom against 1.67), and can stand apart on it: counted from CH₄ and H₂, it puts a C atom 0.67 eV higher, against at most 0.13 on the pure metals without spin.", "method": "Plane-wave PAW DFT in our DFT code. rev-vdW-DF2 made the structures and vibrations, from starts that learned potentials proposed, and r²SCAN+rVV10, optB88-vdW and RPBE are single points on those structures. optB88-vdW is close kin to rev-vdW-DF2, so their agreement shows little, and RPBE has no dispersion, so it binds large fragments too weakly. A star marks what is adsorbed. Each fragment is alone in its cell on a clean face, where a film that grows is crowded and rough. Energies are electronic, with no zero-point energy unless they say so. The slab is Co64, with its lowest 32 atoms held, in a cell of 0.85 nm² by 22.5 Å, with a dipole correction. Its k-mesh is 2×2 shifted for structures and 3×3 shifted for energies, which are extrapolated from a Gaussian smearing of 0.2 eV. Each energy had a search for lower electronic states. rev-vdW-DF2's also tested for a magnet, and the other methods have spin only where it found one. Reactants and products are each at their lowest found, and apart, from runs that aren't among those timed here. For a metal complex that any cycle doses, a whole silane, H2, O2, O3 and N2O, that is only among the forms in which it lands from the gas.", "search": "The learned potential PET-MAD began 36 scans and 80 guesses with the bonds half made, and refined the lowest.", "known_errors": ["Against 9 binding energies of H, O and small molecules on Ru, Rh and Ir, derived from measurements, the mean absolute error was 0.33 eV (29% of the mean size) in rev-vdW-DF2, 0.49 (43%) in r²SCAN+rVV10, 0.33 (29%) in optB88-vdW and 0.29 (25%) in RPBE. In rev-vdW-DF2, all of them were too strong. RPBE's error is mostly that of NH₃ and two alkanes, which it binds too weakly or not at all. In rev-vdW-DF2, 7 differences between them of over 0.2 eV (0.61 on average) were 25% off, and 100% had the right sign. So rev-vdW-DF2 missed our pass mark (0.2 eV and 25%, with differences under 50% off and 85% right in sign). Trends between faces are barely tested. No measured case had a halogen, a precursor or a large ligand, or was on Mo or a compound.", "In all 26 whole reactions that were checked against tabulated enthalpies (of metal halides, carbonyls and RuO₄), all four methods put the way from the gaseous precursor to the film too far uphill, by a mean 1.6 to 1.9 eV a molecule (47% to 57% of the mean size). Their spread doesn't show this error, and how it's shared among the steps is unknown.", "A random 162 steps were searched again on PET-MAD alone, about three times as hard and from another seed. In rev-vdW-DF2 its top was over 0.1 eV lower (about 14% of a typical barrier) in 24, and that much higher in 11. Only 10 of the lower ones were converged saddles that lead to the products, and those were at most 0.5 eV lower.", "As a test of the program alone, VASP made r²SCAN+rVV10 single points on the same structures for 1099 steps of smaller fragments without spin. Its barriers differed from our DFT code's by a mean 0.004 eV (0.6% of their mean size), and by at most 0.03."], "outcome": "Its barrier is unknown, which doesn't show that the step is slow. The search with the potential found no path from these reactants to these products.", "notes": ["Zn(C2H5)2* has no energy, as it relaxed to Zn(C2H5)* + C2H5*.", "Zn(C2H5)2Cl* has no energy, as it relaxed to Zn(C2H5)* + C2H5* + Cl*."], "run_times": ["a search for a fragment's poses with the learned potential PET-MAD (79 atoms): 2,462 s on 16 vCPUs (Intel Xeon).", "a search for a step's saddles with the learned potential PET-MAD (82 atoms): 2,148 s on 16 vCPUs (AMD EPYC)."]}